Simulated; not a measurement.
{"formula": "Na3Ce2TiSe6", "space_group": "C2/m", "property": "magnetic ordering temperature, exchange couplings and magnons", "method": {"name": "r²SCAN+rVV10 fit to collinear orders' energies, with a classical Monte Carlo", "program": "The DFT code and UppASD 6.0.2", "known_error": "On insulators in our tests, it came within a quarter of the measured ordering temperature for 8 of 17, and was mostly too high."}, "notes": ["These values belong to the calculated collinear order, which may well not be the real one, and another order would have others.", "The couplings are from the energies of collinear orders, with the relaxed crystal held. 27 runs were made, in cells of up to 24 atoms. The k-meshes have 30 to 64 points.", "The Curie–Weiss temperature is much rougher than an ordering temperature, and can have the wrong sign where couplings compete.", "With the same couplings, quantum spins S would have mean-field and Curie–Weiss temperatures (S + 1)/S times as large as these classical ones.", "The remaining notes are on the crystal's structure and ground state.", "r²SCAN leaves the 4f electron of trivalent Ce at the Fermi level, which can make an insulator a metal. A partly filled 4f shell has several states in r²SCAN, and a calculation can end in one that is up to 0.1 eV per atom above the lowest.", "Beside the open 4f shell of trivalent Ce, Eu or Yb, the gap in r²SCAN+rVV10 usually opens at the 4f levels, and was 4 to 8 times too narrow in our tests on five oxides.", "r²SCAN+rVV10 can choose the wrong magnetic order, or give one to a crystal that really has none."], "caution": "Some of these results are doubtful; see the notes after them.", "values": {"curie_temperature_K": null}, "structure": {"cell": {"a": 7.186, "b": 12.374, "c": 7.251, "beta": 108.99}, "sites": [["Na", "2a", 0, 0, 0], ["Na", "4g", 0, 0.3304, 0], ["Ce", "4h", 0, 0.1687, 0.5], ["Ti", "2d", 0, 0.5, 0.5], ["Se", "4i", 0.2736, 0, 0.7247], ["Se", "8j", 0.2341, 0.346, 0.7345]], "relaxed_in": "r²SCAN+rVV10", "starting_structure": "a calculated one from the Alexandria database"}, "ground_state": {"method": "r²SCAN+rVV10", "program": "dft", "energy_above_hull_meV_per_atom": 40, "magnetic_order": "ferromagnetic", "kind_of_order_is_decided_in_this_method": false}, "notes_on_the_results": {"notes": ["Those differ slightly, which adds to the error of any difference between the runs, and can by itself fail a check.", "The fit is too poor for any of the figures below to be given as a value. Such a misfit comes from couplings of more than two spins, from orbitals that are filled differently in different orders, or from longer couplings than could be fitted.", "They are fitted to E = −Σ J e·e over pairs of unit vectors, so a positive J favours parallel spins. There are 8 couplings, out to 7.3 Å, which take in those of longer bonds. Of the couplings, 5 are too small to tell from none, and taken as none. The fit has no separate term for 3 bonds within that reach, the shortest at 7.19 Å, so their couplings are either missing or taken in by others. The fit misses the energies by 3.5 meV per spin, where those energies span 22 meV per spin. The spins are Ce 1.0 and Ti 1.0 μB, by the orders' net moments. Spin–orbit coupling is left out, and the functional describes the f moments of Ce badly, so what follows may be far from the truth.", "The chief couplings in meV, each with the first atom's number of such neighbours: Ce–Ti +4.23 (1 at 4.10 Å); Ce–Ce +3.41 (2 at 4.12 Å); Ti–Ti −4.60 (4 at 7.15 Å).", "All of one atom's couplings add up to: Ce +11.0, Ti −9.92 meV.", "Cooled in UppASD, the model ends in a spiral or canted state, 4.0 meV per spin below this order. That gain is 66.5% of the cooled state's energy. In that state the Ce–Ti pairs at 4.10 Å that are parallel in this order have a mean cosine of +0.48, and the Ti–Ti pairs at 7.15 Å that are parallel in this order have a mean cosine of −0.91. The gain is under twice what the fit misses its own energies by, so it doesn't show which state is really lower.", "In a classical Monte Carlo (UppASD) the cooled state orders at 25 K, against 76 K in mean field. That state isn't the collinear order that was calculated. In one direction its order has next to no stiffness, since its layers or chains are hardly coupled or since couplings cancel, and a lone layer or chain of such spins never quite orders. So the Monte Carlo's figure is only an estimate: the temperature at which the order spreads across the finite sample that was simulated, or across one of its layers. Whether and where the real crystal orders would depend on its anisotropy and on quantum fluctuations, which are left out. The Curie–Weiss temperature is +16 K for these classical spins.", "The remaining notes are on the crystal's structure and ground state.", "The magnetic order is undecided, since the lowest states are too close to rank with confidence.", "The gap depends on the order: in r²SCAN+rVV10 and on the same k-points, another state, with opposed spins and no net moment, has a gap that is 0.08 eV wider."]}, "run_times": {"this_property": ["r²SCAN+rVV10 single point, 18 runs (spin-polarised): from 83 s to 21 min (both of those: 24 atoms, 32 k-points) on 16 vCPUs, summing to 76 min.", "r²SCAN+rVV10 single point, 9 runs (24 atoms, 32 k-points, spin-polarised): 39 s to 2.1 min each on 16 vCPUs (Intel Xeon), summing to 11 min.", "UppASD, classical Heisenberg Monte Carlo temperature scan with the model's ground state (3 spins and 6 couplings per cell, supercells of some thousands of spins): 50 s on 16 vCPUs (AMD EPYC).", "Together these used 24 vCPU-hours."]}}